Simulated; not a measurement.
{"formula": "C12H7CuF5N", "space_group": "P-1", "property": "Bader charges", "method": {"name": "r²SCAN+rVV10, with Bader's analysis of the density", "program": "our DFT code", "known_error": "In our tests on over 100 crystals, our DFT code's and VASP's mean charges of an element differed by 0.01 e in the median, and by about 0.3 e at most, in perchlorates, where our DFT code's match a calculation with all the electrons."}, "notes": ["Sites are numbered by element in the order of the structure's list, and are given only where an element's atoms differ by 0.05 e or more.", "A Bader charge is not an oxidation state: in a salt it's usually smaller, and in an alloy it also counts how the atoms share the space.", "Our own script averages the atoms' charges, and gives any maximum of the density on a bond between two like atoms of a non-metal or metalloid to those atoms.", "The remaining notes are on the crystal's structure and ground state.", "r²SCAN+rVV10 puts Cu's and Ag's filled d levels too high, so such a compound's gap is typically 0.6 to 1.1 eV too narrow, and can close."], "values": {"mean_charges_e": {"N": -1.34, "H": 0.07, "Cu": 0.51, "C": 0.31, "F": -0.68}, "charges_of_unlike_sites_e": {"H1": 0.07, "H2": 0.04, "H3": 0.1, "H4": 0.05, "H5": 0.09, "H6": 0.04, "H7": 0.09, "C1": -0.01, "C2": 0.6, "C3": 0.51, "C4": 0.51, "C5": -0.05, "C6": 0.59, "C7": -0.01, "C8": -0.02, "C9": 0.52, "C10": 0.53, "C11": 0.59, "C12": -0.01}, "mean_basin_volumes_Å3": {"N": 12.3, "H": 6.6, "Cu": 22.9, "C": 9.1, "F": 15.4}}, "structure": {"cell": {"a": 5.876, "b": 6.99, "c": 13.216, "alpha": 91.57, "beta": 91.72, "gamma": 94.38}, "sites": [["N", "2i", 0.0771, 0.2134, 0.3624], ["H", "2i", 0.1471, 0.9321, 0.8659], ["H", "2i", 0.123, 0.1967, 0.0001], ["H", "2i", 0.2385, 0.9148, 0.6846], ["H", "2i", 0.408, 0.2779, 0.0354], ["H", "2i", 0.4026, 0.3387, 0.3942], ["H", "2i", 0.3201, 0.0308, 0.0358], ["H", "2i", 0.5229, 0.3233, 0.2165], ["Cu", "2i", 0.0102, 0.7639, 0.5031], ["C", "2i", 0.0188, 0.8729, 0.8108], ["C", "2i", 0.0271, 0.3876, 0.8029], ["C", "2i", 0.0665, 0.3635, 0.7007], ["C", "2i", 0.0725, 0.8619, 0.7099], ["C", "2i", 0.0893, 0.7276, 0.3689], ["C", "2i", 0.182, 0.6809, 0.1613], ["C", "2i", 0.1989, 0.1914, 0.1595], ["C", "2i", 0.2662, 0.1749, 0.0517], ["C", "2i", 0.2867, 0.278, 0.3344], ["C", "2i", 0.2956, 0.7931, 0.3292], ["C", "2i", 0.3447, 0.7723, 0.2277], ["C", "2i", 0.3527, 0.2682, 0.235], ["F", "2i", 0.1842, 0.477, 0.8672], ["F", "2i", 0.2274, 0.6568, 0.0632], ["F", "2i", 0.272, 0.4369, 0.6695], ["F", "2i", 0.4603, 0.8851, 0.3902], ["F", "2i", 0.4547, 0.1594, 0.8084]], "relaxed_in": "r²SCAN+rVV10", "starting_structure": "a measured one from the Crystallography Open Database"}, "ground_state": {"method": "r²SCAN+rVV10", "program": "our DFT code", "energy_above_hull_meV_per_atom": 388, "magnetic_order": "none"}, "notes_on_the_results": {"notes": ["The remaining notes are on the crystal's structure and ground state.", "Its volume ends 7% smaller than in the measured structure from which it began. The calculation leaves out thermal and zero-point expansion."]}, "run_times": {"this_property": ["Our DFT code, r²SCAN+rVV10 single point with Bader charges (52 atoms, 80 k-points): 43 s on 16 vCPUs (Intel Xeon)."]}}